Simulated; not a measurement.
{"formula": "Sb1.5Rh0.5Te3", "space_group": "R-3m", "property": "random alloy", "of": {"alloy": "(Sb1-xRhx)2Te3", "x": 0.25}, "method": {"name": "r²SCAN+rVV10 on a special quasirandom cell of 60 atoms, at 0 K and without the entropy of mixing; the gap is HSE06's without spin–orbit coupling, from that cell's highest filled level to its lowest empty one", "program": "The DFT code, and icet 4.0 for the arrangement", "known_error": "In our tests on 13 compounds of Ru, Rh or Os without moments, to which it gave under 2.3 eV, HSE06's gap was always wider than the measured one, by 0.35 eV on average."}, "notes": ["The gap is that of one small arrangement, whose outermost levels may lie on a few atoms, so it can differ in a larger cell.", "Spin–orbit coupling is left out, which may narrow the gap.", "The distances are means over each shared site's 6 nearest atoms.", "The formation energy is relative to fcc Rh, rhombohedral Sb and trigonal Te."], "caution": "Some of these results are doubtful; see the notes after them.", "values": {"band_gap_eV": 0.3, "mixing_energy_meV_per_atom": 4.5, "interaction_parameter_eV_per_shared_site": 0.06, "formation_energy_eV_per_atom": -0.171, "net_spin_moment_μB_per_atom": 0.0, "density_g_per_cm3": 6.72, "volume_Å3_per_atom": 30.47, "volume_above_vegards_law_percent": 1.4, "mean_nearest_neighbour_distances_Å": {"Sb–Te": 3.08, "Rh–Te": 2.72}}, "structure": {"cell": {"a": 4.173, "c": 30.298}, "sites": [[{"Sb": 0.75, "Rh": 0.25}, "6c", 0, 0, 0.396], ["Te", "3a", 0, 0, 0], ["Te", "6c", 0, 0, 0.2184]], "relaxed_in": "r²SCAN+rVV10", "starting_structure": "one between the relaxed Sb2Te3 and Rh2Te3, both begun in the structure of Sb2Te3, which is a measured one from the Crystallography Open Database"}, "ground_state": {"method": "r²SCAN+rVV10", "program": "dft", "energy_above_hull_meV_per_atom": 71}, "notes_on_the_results": {"notes": ["By a learned potential, Rh2Te3 would distort in this structure and gain 13 meV per atom. Its energy and volume leave that out, while the alloy's cell was free to distort, so the mixing energy may be too low, and the departure from Vegard's law may be the distortion's.", "Among measured and predicted phases the hull is of another form of Sb2Te3 (R-3m), Rh3Te8 (R-3) and RhSbTe (P2_13), and lies 66 meV per atom below the end members in this structure, from which the mixing energy is taken.", "The mixing energy takes the end members on their usual meshes, and would be 5.1 meV per atom with them on the cell's own k-points. In our tests on small cells of metals, the k-points left errors of up to 4 meV per atom in the mixing energy.", "Neither end member was found to have moments, and the cell was started with parallel spins on Rh. Another cell, which was started without spin, gave a mixing energy of 4.6 meV per atom, at x = 0.25. No other start was tried, so a lower state may exist.", "The cell ended with next to no moment.", "The structure is the supercell's average, in Sb2Te3's symmetry, and the atoms lie up to 0.47 Å from its sites. A learned potential took the relaxation's first steps, and DFT finished it."]}, "run_times": {"this_property": ["r²SCAN+rVV10 single point, 5 runs (5 atoms): from 3 s (100 k-points) to 15 s (100 k-points, spin-polarised, light settings) on 4 vCPUs (Intel Xeon), summing to 41 s.", "r²SCAN+rVV10 relaxation, 4 runs (5 atoms): from 5 s (64 k-points, 5 steps) to 18 s (121 k-points, 7 steps) on 4 vCPUs (Intel Xeon), summing to 45 s.", "r²SCAN+rVV10 relaxation (5 atoms, 338 k-points, 6 steps): 7 s on 16 vCPUs (Intel Xeon).", "r²SCAN+rVV10 single point with band energies (5 atoms, 169 k-points, bands at 88 k-points): 7 s on 16 vCPUs (Intel Xeon).", "r²SCAN+rVV10 single point with band energies, 2 runs (5 atoms, 169 k-points): 4 s (bands at 22 k-points) and 5 s (bands at 23 k-points) on 4 vCPUs.", "r²SCAN+rVV10+SOC single point with band energies (5 atoms, 100 k-points, bands at 9 k-points): 5 s on 16 vCPUs (Intel Xeon).", "r²SCAN+rVV10+SOC single point with band energies (5 atoms, 100 k-points, with a search for the band edges over many further k-points): 4 s on one H100 GPU.", "The learned potential PET-MAD, first guess at the structure, which DFT may not use (5 atoms): 12 s on 4 vCPUs (AMD EPYC).", "r²SCAN+rVV10 single point, 10 runs (5 atoms): from 6 s (100 k-points, spin-polarised) to 40 s (768 k-points) on 4 vCPUs (AMD EPYC), summing to 2.3 min.", "r²SCAN+rVV10 single point, 6 runs: from 6 s (10 atoms, 196 k-points, spin-polarised, light settings) to 3.3 min (60 atoms, 4×4×4 k-mesh) on 16 vCPUs (AMD EPYC), summing to 6.9 min.", "r²SCAN+rVV10 relaxation, 6 runs: from 11 s (5 atoms, 1,024 k-points, 6 steps) to 7.8 min (60 atoms, 36 k-points, spin-polarised, 5 steps) on 16 vCPUs (AMD EPYC), summing to 19 min.", "r²SCAN+rVV10 relaxation, 3 runs (5 atoms): from 11 s (144 k-points, 6 steps) to 27 s (100 k-points, spin-polarised, 11 steps) on 4 vCPUs (AMD EPYC), summing to 64 s.", "r²SCAN+rVV10 single point with band energies, 4 runs: from 7 s (5 atoms, 512 k-points, bands at 276 k-points) to 9.8 min (60 atoms, 36 k-points, bands at 106 k-points) on 16 vCPUs (AMD EPYC), summing to 21 min.", "The learned potential PET-OMat, relaxations of the shaken end members, with the choice of their supercell (60 atoms): 75 s on 4 vCPUs (AMD EPYC).", "icet and the learned potential PET-OMat, search for a special quasirandom structure, and its relaxation to start DFT from (60 atoms): 47 s on 4 vCPUs (AMD EPYC).", "r²SCAN+rVV10 relaxation, unconverged, 2 runs (60 atoms, 36 k-points, 6 steps): 4.2 min and 9.8 min (spin-polarised) on 16 vCPUs (AMD EPYC).", "HSE06 single point with band energies, 2 runs (60 atoms, 4 k-points): 4.5 min (bands at 3 k-points) and 8.1 min (bands at 7 k-points) on 32 vCPUs (AMD EPYC).", "HSE06 single point (60 atoms, 4 k-points): 1.8 min on 32 vCPUs (AMD EPYC).", "Together these used 25 vCPU-hours and 4 s of an H100.", "Of these, the runs added for a random alloy's supercell (methods run: r²SCAN+rVV10, a learned potential, HSE06) used 25 vCPU-hours.", "A calculation may also rest on runs that weren't added for it.", "Its runs, timed or not, include those on its pure end members."]}}